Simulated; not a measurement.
{"formula": "Li4V2F9", "space_group": "P-3c1", "property": "magnetic ground state among collinear orders", "method": {"name": "r²SCAN+U (U = 1 eV on V)", "program": "dft", "known_error": "On oxides and halides with a U in our tests, it told rightly whether a magnet has a net moment or is an antiferromagnet in 158 of 184, missed measured ordered moments by 0.3 μB on average, and gave an order to 10 of 11 that really have none. Its competing phases and elements may have used any of our builds. Put on one zero, their energies agreed within 0.13 meV per atom in nine of ten, but about one magnetic run in fifty ended in another state."}, "notes": ["The moments are spins alone, and a site's is that within a sphere whose radius is about 0.4 of its atom's shortest bond.", "In our tests on five chlorides and bromides, the gap in r²SCAN with a U was up to 1.5 eV too narrow. We have tested no fluoride, whose gap may be several eV too narrow."], "caution": "Some of these results are doubtful; see the notes after them.", "values": {"magnetic_order": "ferromagnetic", "kind_of_order_is_decided_in_this_method": false, "net_moment_μB_per_formula_unit": 5.0, "magnetisation_T": 0.39, "site_moments_μB": {"V": 1.86}, "list_of_orders": [{"order": "spins opposed in none of the V–V pairs at 2.67 Å, none at 4.17 Å and 2/3 at 5.04 Å", "energy_meV_per_magnetic_atom": 0.0}, {"order": "parallel spins", "energy_meV_per_magnetic_atom": 0}, {"order": "spins opposed in none of the V–V pairs at 2.67 Å, all at 4.17 Å and 2/3 at 5.04 Å", "energy_meV_per_magnetic_atom": 0.0}, {"order": "spins opposed in none of the V–V pairs at 2.67 Å, all at 4.17 Å and none at 5.04 Å", "energy_meV_per_magnetic_atom": 0.1}, {"order": "spins opposed in all of the V–V pairs at 2.67 Å, none at 4.17 Å and none at 5.04 Å", "energy_meV_per_magnetic_atom": 225}]}, "structure": {"cell": {"a": 5.043, "c": 13.665}, "sites": [["Li", "4d", "1/3", "2/3", 0.0175], ["Li", "4d", "1/3", "2/3", 0.3238], ["V", "4c", 0, 0, 0.1524], ["F", "6f", 0.3135, 0, 0.25], ["F", "12g", 0.0229, 0.3526, 0.9158]], "relaxed_in": "r²SCAN+U (U = 1 eV on V)", "starting_structure": "a calculated one from the Materials Project"}, "ground_state": {"method": "r²SCAN+U", "program": "dft", "energy_above_hull_meV_per_atom": 34}, "notes_on_the_results": {"notes": ["By their coarse meshes of k-points, the list's energies can be several meV off.", "The magnetic order is undecided, since the lowest states are too close to rank with confidence. One of them has opposed spins and no net moment, and the values are for another.", "This is the lowest state found from 11 collinear starts. The list's distances and energies, per V, are from rougher runs with fewer k-points, on the structure relaxed from parallel spins. The gap depends on the order: in r²SCAN+U and on the same k-points, another state, with opposed spins and no net moment, has a gap that is 0.08 eV wider. The list leaves out further states, from +118 up. In the list, the state at +225 is a metal.", "The electrons with a U may settle in several states, and this is the lowest that a search found in this cell."]}}